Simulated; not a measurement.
{"formula": "RbKAgF6", "space_group": "Cm", "property": "effective masses", "method": {"name": "r²SCAN without spin–orbit coupling or phonons, as the bare bands' conductivity masses, averaged over each edge's carriers at 300 K", "program": "The DFT code and BoltzTraP2 26.3.1"}, "notes": ["A carrier's mass is the harmonic mean over directions.", "The distance to the next band is the least at one k-point, among the states within 0.1 eV of the edge.", "The moments are held in their order, which a real crystal may have lost at 300 K. Another order, even of nearly the same energy, can halve or double a heavy mass.", "Values are capped at 50 mₑ. A heavier mass is only rough, and the interpolation's noise can make it far too light.", "The remaining notes are on the crystal's structure and ground state.", "r²SCAN can choose the wrong magnetic order, or give one to a crystal that really has none."], "caution": "Some of these results are doubtful; see the notes after them.", "structure": {"cell": {"a": 10.416, "b": 5.764, "c": 4.718, "beta": 90.13}, "sites": [["Rb", "2a", 0, 0, 0], ["K", "2a", 0.3441, 0, 0.5614], ["Ag", "2a", 0.6709, 0, 0.2842], ["F", "2a", 0.4946, 0, 0.0638], ["F", "2a", 0.844, 0, 0.5115], ["F", "4b", 0.0966, 0.259, 0.5138], ["F", "4b", 0.2466, 0.2573, 0.0585]], "relaxed_in": "r²SCAN", "starting_structure": "a calculated one from the Alexandria database"}, "values": {"electron_mass_mₑ": 5.1, "electron_masses_by_direction_mₑ": {"along b": 2.2, "along a": 8.4, "along c": "over 50"}, "electron_density_of_states_mass_mₑ": 7.4, "effective_density_of_conduction_states_at_300_K_per_cm3": 5.1e+20, "distance_to_the_next_conduction_band_of_its_spin_eV": 0.31, "hole_mass_mₑ": 35, "hole_masses_by_direction_mₑ": {"along b": 14, "at 2° from the normal to the bc plane": "over 50", "at 2° from c": "over 50"}, "hole_density_of_states_mass_mₑ": 18, "effective_density_of_valence_states_at_300_K_per_cm3": 2e+21, "distance_to_the_next_valence_band_of_its_spin_eV": 0.94}, "ground_state": {"method": "r²SCAN", "program": "dft", "energy_above_hull_meV_per_atom": 4, "magnetic_order": "antiferromagnetic"}, "notes_on_the_results": {"notes": ["Electrons: 2.17 mₑ along b, 8.38 along a and 120 along c, with a harmonic mean of 5.10. Their density-of-states mass, with all bands and valleys, is 7.41 mₑ. At the edge's own wavevector, the next band of its spin lies 0.36 eV higher. Among the states within 0.1 eV of the edge, that vertical distance falls to about 0.31 eV.", "Holes: 13.6 mₑ along b, 93 at 2° from the normal to the bc plane and 1700 at 2° from c, with a harmonic mean of 35.4. Their density-of-states mass, with all bands and valleys, is 18.4 mₑ. At the edge's own wavevector, the next band of its spin lies 1.02 eV lower. Among the states within 0.1 eV of the edge, that vertical distance falls to about 0.94 eV.", "The gap of these bands, 0.66 eV, is well under HSE06's, 2.14, so their edges may be other states than the real ones, or have other shapes.", "The magnetic cell is twice as large as the crystal's primitive cell. That folds the bands, so the next band can be the same one, brought from another wavevector.", "The remaining notes are on the crystal's structure and ground state.", "Without a U, the gap in r²SCAN of a compound with moments on an open d shell can be several times too narrow."], "on_the_method": {"known_error": "We have no test on magnets or on bands as narrow as its electrons' and holes', whose masses depend strongly on the functional, and whose real carriers often hop as small polarons."}}, "run_times": {"this_property": ["r²SCAN single point with band energies, 5 runs (18 atoms, 128 k-points, spin-polarised): from 11 s (bands at 17 k-points) to 2.1 min (bands at 320 k-points) on 16 vCPUs, summing to 5.6 min.", "BoltzTraP2, band interpolation and Boltzmann transport (18 atoms, 6 bands, 291 irreducible k-points): 4 s on 4 vCPUs (AMD EPYC).", "Together these used 90 vCPU-minutes."]}}